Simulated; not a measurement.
{"material": "amorphous HfAl₂O₅", "defect": "interstitial F", "method": "These results are calculated by density functional theory, in the hybrid HSE06 unless a key names another functional. The film is modelled by 6 periodic cells, with no surface, which were chosen from 8 for a low energy and a wide gap. First the learned potential PET-MAD-S 1.6 quenched them from the melt at about 70 K/ps, with springs to keep hot anions from pairing. r²SCAN then aged each by keeping whichever of over 100 local disturbances lowered it, and r²SCAN+rVV10 relaxed it to zero stress. Plain r²SCAN then relaxed its atoms once more. Each site is a random hollow of a cell. The film only relaxes about the defect, and isn't melted or annealed with it, so an impurity that was there during growth may be bonded otherwise. The search can move the defect by a bond or more, and to another place at each charge. Our plane-wave PAW DFT code relaxed each charge at fixed volume and spin, first in r²SCAN (500 eV) from distorted starts and from the neighbouring charges' structures, and then in HSE06 (450 eV) from the best of those, at the k-point (¼, ¼, ¼), with Γ too for the band edges. Spin–orbit coupling and zero-point motion are left out. Charged cells have Kumagai and Oba's correction, and vertical levels that of Gake et al., both in our own code, with the film's dielectric constants from perturbation theory in r²SCAN, at Γ in one to three of its cells.", "known_error": "In our tests, mostly on vacancies, H and main-group guests in oxides and nitrides, a site's thermodynamic level in HSE06 moved by 0.05 eV in VASP at the same structures (root mean square), by 0.2 in a cell four times as large, and by 0.2 with 60% more starts, which moved a mean of six sites by 0.1. Most hardly moved, and a few by 1 eV or more. Those starts moved HSE06's vertical levels by 0.4 eV, and formation energies in both HSE06 and r²SCAN by 0.2, apart from two sites in Si₃N₄. Where we compared them, HSE06's gaps of such cells lay from about 1.5 eV under measured ones (SiO₂ and AlN) to about 1 over (Nb₂O₅), so whether a level near an edge is in a real film's gap isn't settled.", "check_against_measurements": "In HSE06, eleven vertical levels in amorphous oxides were 0.9 eV from measured absorption, photoemission and detrapping energies (root mean square), which misses our bar of 0.6, though an absorption also has the attraction that these leave out. The error in a change was 1.2 eV, against 2.1 for predicting none. HSE06's thermodynamic levels in two silicate glasses failed against redox potentials in melts: under 80% of pairs were in order, and changes were worse than predicting none. A melt compensates each charge and these cells don't, and the errors follow the defect's charge, by about 1 eV for each unit.", "definitions": "A level is the Fermi level at which two relaxed charges are equal in energy, whatever barrier lies between them. A vertical level keeps the atoms of its first charge, and has no attraction between electron and hole. Each method's edges are its own highest filled and lowest empty levels of the same cell with nothing added. They can be tail states, and they and the film's own traps can lie on the miscoordinated atoms that a fast quench leaves. U is the level at which a charge gains an electron less that at which it loses one. It is given only at sites where every carrier is on or beside the defect, so its mean needn't be the difference of the mean levels. A carrier counts as spread if under about half of it lies in a sphere of 15 atoms' volume. So small a cell can't hold a shallow, hydrogen-like state. A state with no unpaired electron is spin-restricted. Each method has its own state of each charge, which is the lowest that it found, except that one with a spread carrier has to be 0.7 eV lower to count, and one with a carrier trapped elsewhere 0.5 eV. Charges that weren't tried can be lower, as the film itself can trap further carriers. A bond is any contact within 0.45 Å of the covalent radii's sum that no third atom bridges at over 80°. Formation energies have the Fermi level at the method's own valence edge, and exchange atoms with F₂ molecules. They leave out what the glass itself gained, where undoing the defect shows a gain. An atom's spin or share is that in its Voronoi cell.", "charges_tried": ["0", "−1"], "site": "3 of 6", "place_angstrom": [0.49, 3.35, 3.05], "the_host_cells_atoms_by_number_of_bonds_in_r2scan": {"Al": {"4": 9, "5": 15, "6": 4}, "Hf": {"6": 4, "7": 8, "8": 2}, "O": {"2": 1, "3": 47, "4": 22}}, "structure_before_relaxing_made_from_the_r2scan_host": {"lattice_angstrom": [[10.481, 0.263, -0.038], [0.264, 10.59, -0.136], [-0.039, -0.135, 10.837]], "positions_angstrom": {"Al1": [2.54, 3.18, 4.39], "Al2": [7.61, 3.88, 3.61], "Al3": [4.09, 4.8, 6.17], "Al4": [2.14, 8.14, 10.09], "Al5": [4.67, 5.15, 3.28], "Al6": [9.76, 1.92, 10.57], "Al7": [1.59, 0.49, 8.94], "Al8": [3.72, 10.26, 3.5], "Al9": [9.7, 6.68, 6.04], "Al10": [6.31, 9.16, 2.06], "Al11": [3.95, 3.42, 10.56], "Al12": [9.69, 4.06, 1.84], "Al13": [10.24, 7.91, 8.89], "Al14": [7.59, 6.3, 1.47], "Al15": [4.96, 1.39, 8.42], "Al16": [0.6, 8.87, 3.81], "Al17": [2.54, 2.82, 7.79], "Al18": [7.03, 5.8, 5.54], "Al19": [2.71, 5.88, 8.88], "Al20": [3.35, 7.82, 2.44], "Al21": [9.65, 8.5, 0.91], "Al22": [8.26, 8.24, 3.76], "Al23": [1.1, 8.61, 6.72], "Al24": [0.82, 0.79, 4.53], "Al25": [1.73, 5.48, 1.15], "Al26": [1.81, 6.0, 4.28], "Al27": [3.59, 10.35, 6.35], "Al28": [10.05, 3.88, 5.13], "Hf29": [7.59, 8.49, 7.12], "Hf30": [4.67, 6.72, 10.85], "Hf31": [1.92, 1.95, 1.38], "Hf32": [9.55, 1.03, 7.12], "Hf33": [7.17, 3.52, 10.49], "Hf34": [4.58, 7.74, 7.24], "Hf35": [7.5, 0.05, 9.79], "Hf36": [8.48, 0.85, 2.29], "Hf37": [7.74, 6.49, 9.3], "Hf38": [5.11, 1.92, 2.23], "Hf39": [4.42, 10.18, 0.06], "Hf40": [10.28, 4.29, 8.42], "Hf41": [7.05, 3.12, 7.06], "Hf42": [6.4, 0.3, 5.38], "O43": [5.92, 7.19, 5.9], "O44": [7.96, 4.56, 1.71], "O45": [9.86, 8.2, 7.03], "O46": [2.31, 8.97, 3.36], "O47": [3.54, 5.99, 7.27], "O48": [9.78, 6.16, 9.02], "O49": [5.51, 3.45, 0.78], "O50": [1.46, 7.47, 8.39], "O51": [1.8, 4.37, 8.51], "O52": [10.19, 2.38, 1.48], "O53": [0.83, 7.2, 5.14], "O54": [5.82, 8.59, 0.39], "O55": [3.98, 3.45, 3.28], "O56": [5.61, 10.54, 9.31], "O57": [8.08, 6.46, 7.06], "O58": [5.83, 0.27, 1.38], "O59": [9.23, 0.88, 9.25], "O60": [10.29, 5.06, 6.48], "O61": [0.83, 10.07, 7.77], "O62": [8.57, 6.69, 4.64], "O63": [2.51, 3.87, 0.84], "O64": [0.13, 5.12, 1.5], "O65": [9.0, 2.91, 7.6], "O66": [8.76, 10.03, 0.68], "O67": [7.3, 4.57, 8.74], "O68": [1.02, 1.2, 10.51], "O69": [7.99, 1.82, 0.42], "O70": [9.35, 3.62, 10.21], "O71": [10.23, 0.31, 3.19], "O72": [5.78, 4.56, 6.37], "O73": [2.15, 6.3, 10.61], "O74": [7.14, 7.6, 2.54], "O75": [0.38, 8.28, 10.57], "O76": [5.58, 1.7, 6.75], "O77": [7.02, 2.29, 3.01], "O78": [7.91, 10.47, 7.52], "O79": [7.94, 1.5, 5.73], "O80": [4.77, 8.89, 3.0], "O81": [2.9, 8.75, 6.54], "O82": [3.98, 2.82, 8.86], "O83": [4.47, 6.33, 1.99], "O84": [0.94, 2.09, 8.15], "O85": [2.09, 6.49, 2.61], "O86": [7.81, 9.14, 5.25], "O87": [3.59, 5.64, 4.64], "O88": [0.47, 9.8, 5.34], "O89": [3.74, 1.65, 11.16], "O90": [6.23, 7.64, 8.49], "O91": [0.09, 1.95, 5.62], "O92": [8.02, 4.15, 5.43], "O93": [2.73, 9.84, 9.73], "O94": [4.16, 5.06, 9.86], "O95": [9.83, 8.37, 2.75], "O96": [8.5, 8.55, 9.11], "O97": [3.12, 0.86, 7.83], "O98": [5.28, 9.72, 6.41], "O99": [4.96, 0.77, 4.01], "O100": [6.61, 2.11, 9.07], "O101": [3.21, 0.46, 2.07], "O102": [6.57, 5.88, 0.04], "O103": [3.09, 3.32, 6.12], "O104": [1.64, 2.03, 3.42], "O105": [3.3, 8.44, 0.77], "O106": [1.22, 4.37, 4.44], "O107": [2.6, 0.41, 5.05], "O108": [7.59, 10.04, 3.11], "O109": [8.67, 7.14, 0.4], "O110": [3.78, 7.56, 9.22], "O111": [6.33, 5.11, 3.8], "O112": [9.38, 3.67, 3.52], "F113": [0.49, 3.35, 3.05]}}, "gap_in_hse06_ev": 5.73, "gap_in_r2scan_ev": 4.53, "levels": [{"charges": "0/−1", "above_valence_edge_in_hse06_ev": 1.32, "below_conduction_edge_in_hse06_ev": 4.41, "above_valence_edge_in_r2scan_ev": 0.62, "notes_on_hse06": ["Here the spin changes on the atoms beside the F, and hardly on the F itself."]}], "vertical_levels": [{"from_charge": "0", "to_charge": "−1", "above_valence_edge_in_hse06_ev": 3.27, "below_conduction_edge_in_hse06_ev": 2.46}], "states_in_hse06": [{"charge": "0", "unpaired_electrons": 1, "carriers": "on or beside the defect", "lowest_of_the_charges_tried_at_fermi_levels": "below 1.32 eV", "formation_energy_in_hse06_ev": -0.4, "formation_energy_in_r2scan_ev": -0.8, "bonds_of_the_added_F": "Al at 1.84, Al at 1.98, Hf at 2.22 Å", "atoms_with_most_spin": [{"atom": "O64", "spin": 0.68, "from_the_added_atom_angstrom": 2.2, "bonds": "Al at 1.83, Al at 1.84 Å"}, {"atom": "O109", "spin": 0.24, "from_the_added_atom_angstrom": 4.3, "bonds": "Al at 1.76, Al at 1.77, Hf at 2.29 Å"}], "unpaired_electrons_tried_in_either_method": [1], "starts": {"HSE06": 1, "r²SCAN": 13}, "largest_force_ev_per_angstrom": 0.046, "relaxed_positions_of_atoms_that_moved_over_0.15_angstrom": {"O63": [2.54, 3.93, 0.56], "O64": [-0.13, 5.49, 1.24], "O106": [1.26, 4.36, 4.61], "O112": [9.4, 3.9, 3.5], "F113": [1.05, 3.96, 2.21]}}, {"charge": "−1", "unpaired_electrons": 0, "lowest_of_the_charges_tried_at_fermi_levels": "above 1.32 eV", "formation_energy_in_hse06_ev": 0.93, "formation_energy_in_r2scan_ev": -0.17, "correction_included_in_hse06_ev": 0.05, "bonds_of_the_added_F": "Al at 1.92, Al at 2.03, Hf at 2.14 Å", "unpaired_electrons_tried_in_either_method": [0], "starts": {"HSE06": 1, "r²SCAN": 9}, "largest_force_ev_per_angstrom": 0.012, "relaxed_positions_of_atoms_that_moved_over_0.15_angstrom": {"Al12": [9.85, 4.21, 1.86], "O63": [2.52, 3.9, 0.53], "O64": [-0.08, 5.39, 1.13], "O104": [1.71, 1.88, 3.51], "O106": [1.26, 4.35, 4.68], "O109": [8.52, 7.28, 0.35], "O112": [9.43, 3.89, 3.54], "F113": [1.23, 3.88, 2.36]}}]}